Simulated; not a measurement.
{"formula": "LiAgH2F8", "space_group": "P-1", "property": "Bader charges", "method": {"name": "r²SCAN+rVV10, with Bader's analysis of the density", "program": "our DFT code", "known_error": "In our tests on over 100 crystals, our DFT code's and VASP's mean charges of an element differed by 0.01 e in the median, and by about 0.3 e at most, in perchlorates, where our DFT code's match a calculation with all the electrons."}, "notes": ["Sites are numbered by element in the order of the structure's list, and are given only where an element's atoms differ by 0.05 e or more.", "A Bader charge is not an oxidation state: in a salt it's usually smaller, and in an alloy it also counts how the atoms share the space.", "Our own script averages the atoms' charges, and gives any maximum of the density on a bond between two like atoms of a non-metal or metalloid to those atoms.", "The remaining notes are on the crystal's structure and ground state.", "In our tests on oxides and fluorides of Cu or Ag that is beyond divalent, the gap in r²SCAN+rVV10 was typically 45 to 65% narrower than HSE06's, which may itself be too wide."], "values": {"mean_charges_e": {"Li": 0.92, "Ag": 2.01, "H": 0.75, "F": -0.55}, "charges_of_unlike_sites_e": {"F1": -0.5, "F2": -0.49, "F3": -0.47, "F4": -0.75}, "mean_basin_volumes_Å3": {"Li": 3.0, "Ag": 9.7, "H": 1.3, "F": 14.5}}, "structure": {"cell": {"a": 4.617, "b": 4.738, "c": 6.014, "alpha": 88.25, "beta": 88.53, "gamma": 88.62}, "sites": [["Li", "1a", 0, 0, 0], ["Ag", "1b", 0, 0, 0.5], ["H", "2i", 0.3154, 0.3605, 0.8125], ["F", "2i", 0.2, 0.8082, 0.7332], ["F", "2i", 0.2249, 0.8411, 0.2653], ["F", "2i", 0.2594, 0.3015, 0.5173], ["F", "2i", 0.277, 0.3061, 0.9621]], "relaxed_in": "r²SCAN+rVV10", "starting_structure": "a calculated one from the Alexandria database"}, "ground_state": {"method": "r²SCAN+rVV10", "program": "our DFT code", "energy_above_hull_meV_per_atom": 28, "magnetic_order": "none"}, "run_times": {"this_property": ["Our DFT code, r²SCAN+rVV10 single point with Bader charges (12 atoms, 280 k-points): 12 s on 16 vCPUs (Intel Xeon)."]}}